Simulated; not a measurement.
{"formula": "Ag2Ga3Al3", "space_group": "C2/m", "property": "orbital make-up of the electronic states", "method": {"name": "r²SCAN, with Löwdin's projections of the states", "program": "our DFT code", "known_error": "In our tests on 61 crystals, our DFT code and VASP agreed within 0.05 eV on a centre and 1 point on a share nine times in ten, but another choice of orbitals often changes a share by 10 to 60% of itself, and typically moves a centre by 0.1 eV, or by 0.3 for an early metal's d and 0.7 for a metal's p."}, "notes": ["Our DFT code projects the states on free atoms' orbitals, made orthogonal by Löwdin's method, and our own script averages over energy, so counts and shares are approximate.", "A shell's centre is the mean energy of the middle 80% of its filled states, over all its element's atoms, and its marks are the means around their 10% and 90% points. Its count includes its share of the bonds, so a formally empty shell has one too.", "Energies are from the Fermi level, and states are counted down to −12 eV, or −17 for Ga 4s, Ga 4p and Al 3p. A shell may have gaps between its marks, so its centre is a mean and needn't be a level. Weight in a distant band can pull a mark far out, and the centre too.", "Densities of states are of both spins, and are converged to about 5%, except beside narrow peaks and in dips. Those at the Fermi level are averaged over about 0.1 eV, so beside a steep edge they take in its tail.", "The rest of the states lies in shells that aren't named, such as most elements' outer s, or in no orbital, as between the atoms. Most metals' empty p shells aren't projected on, so their neighbours' counts and shares take in part of that weight."], "values": {"filled_shells": {"Ag 4d": {"electrons_per_atom": 9.7, "centre_eV": -5.78, "lower_mark_eV": -6.7, "upper_mark_eV": -4.4}, "Ga 4s": {"electrons_per_atom": 1.2, "centre_eV": -6.12, "lower_mark_eV": -10.2, "upper_mark_eV": -1.0}, "Ga 4p": {"electrons_per_atom": 2.2, "centre_eV": -4.19, "lower_mark_eV": -8.6, "upper_mark_eV": -0.8}, "Al 3p": {"electrons_per_atom": 2.1, "centre_eV": -4.29, "lower_mark_eV": -8.9, "upper_mark_eV": -0.8}}, "states_at_the_fermi_level_per_eV_per_atom": 0.32, "mean_states_per_eV_per_atom_in_ranges_from_the_fermi_level": {"−1.5 to 0 eV": 0.33, "−0.3 to 0 eV": 0.33, "0 to 0.3 eV": 0.33, "0 to 1.5 eV": 0.38}, "shares_at_the_fermi_level_percent": {"Ga 4p": 30, "Al 3p": 30, "Ga 4s": 13, "Ag 4d": 5, "the rest": 21}, "states_at_the_fermi_level_per_eV_per_atom_of_its_element": {"Ag 4d": 0.066, "Ga 4s": 0.11, "Ga 4p": 0.25, "Al 3p": 0.25}}, "structure": {"cell": {"a": 11.509, "b": 4.92, "c": 5.336, "beta": 113.1}, "sites": [["Ag", "4i", 0.2539, 0, 0.3146], ["Ga", "2a", 0, 0, 0], ["Ga", "4i", 0.1229, 0, 0.6748], ["Al", "2d", 0, 0.5, 0.5], ["Al", "4i", 0.3755, 0, 0.9039]], "relaxed_in": "r²SCAN", "starting_structure": "a calculated one from the Alexandria database"}, "ground_state": {"method": "r²SCAN", "program": "our DFT code", "energy_above_hull_meV_per_atom": 145, "magnetic_order": "none"}, "notes_on_the_results": {"notes": ["Within 1.5 eV of the Fermi level the density of states, per eV and atom and averaged over about 0.1 eV, is highest (0.40) at +1.05 eV. Within 1.5 eV of the Fermi level it is lowest (0.27) at the lower end of that range."]}, "run_times": {"this_property": ["Our DFT code, r²SCAN single point with density of states (8 atoms, 448 k-points, 3,150-point k-mesh for the density of states): 46 s on 16 vCPUs (Intel Xeon)."]}}